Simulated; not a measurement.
{"formula": "Ge11Si18As3", "space_group": "P1", "property": "plasma frequency and Fermi velocity", "method": {"name": "r²SCAN", "program": "The DFT code and BoltzTraP2 26.3.1", "known_error": "In our tests on 28 metals, its plasma frequencies missed the measured ones by 13% in the median and were mostly too high, most of all in the magnets Fe and FeSn, at 1.7 and 2.6 times the measured."}, "notes": ["BoltzTraP2 interpolated the bands from 1332 irreducible k-points. The sums over the Fermi surface are at 300 K, without spin–orbit coupling. The plasma frequency is Drude's, unscreened. All electrons are taken to have one mean free path λ, which isn't calculated. Correlations that make electrons heavier are left out."], "structure": {"cell": {"a": 6.782, "b": 10.354, "c": 10.507, "alpha": 99.62, "beta": 103.78, "gamma": 101.62}, "sites": [["Ge", "1a", 0, 0, 0], ["Ge", "1a", -0.0027, 0.2534, 0.749], ["Ge", "1a", -0.0005, 0.6239, 0.8757], ["Ge", "1a", 0.3708, 0.5566, 0.5585], ["Ge", "1a", 0.3818, 0.0739, 0.054], ["Ge", "1a", 0.3807, 0.3176, 0.8161], ["Ge", "1a", 0.5011, 0.7502, 0.7556], ["Ge", "1a", 0.8527, 0.0557, 0.5627], ["Ge", "1a", 0.8748, 0.1917, 0.9375], ["Ge", "1a", 0.8898, 0.9359, 0.1939], ["Ge", "1a", 0.9008, 0.3194, 0.308], ["Si", "1a", -0.0077, 0.8709, 0.6268], ["Si", "1a", -0.0013, 0.7425, 0.2554], ["Si", "1a", 0.0201, 0.3816, 0.1241], ["Si", "1a", 0.3626, 0.9316, 0.6905], ["Si", "1a", 0.3663, 0.8069, 0.321], ["Si", "1a", 0.3787, 0.6856, 0.9374], ["Si", "1a", 0.3894, 0.4486, 0.1783], ["Si", "1a", 0.4776, 0.9869, 0.5115], ["Si", "1a", 0.4998, 0.1243, 0.8683], ["Si", "1a", 0.4957, 0.3704, 0.6292], ["Si", "1a", 0.5018, 0.6239, 0.3748], ["Si", "1a", 0.5131, 0.5087, 0.0036], ["Si", "1a", 0.8671, 0.436, 0.6803], ["Si", "1a", 0.8731, 0.6863, 0.4384], ["Si", "1a", 0.8766, 0.8118, 0.8106], ["Si", "1a", 0.8821, 0.5627, 0.0646], ["Si", "1a", 0.9824, 0.1221, 0.3848], ["Si", "1a", 0.9942, 0.5018, 0.5018], ["As", "1a", 0.3499, 0.1709, 0.4544], ["As", "1a", 0.4969, 0.8759, 0.1325], ["As", "1a", 0.5182, 0.2666, 0.2459]], "relaxed_in": "r²SCAN", "starting_structure": "a calculated one from the Open Quantum Materials Database"}, "values": {"plasma_frequency_eV": 1.59, "rms_fermi_velocity_1e5_m_per_s": 3.02, "resistivity_times_mean_free_path_1e-16_ohm_m2": 65.5, "lowest_plasma_frequency_eV": 1.3, "highest_plasma_frequency_eV": 1.91, "resistivity_times_mean_free_path_along_best_axis_1e-16_ohm_m2": 51.7, "resistivity_times_mean_free_path_along_worst_axis_1e-16_ohm_m2": 85.4}, "ground_state": {"method": "r²SCAN", "program": "dft", "energy_above_hull_meV_per_atom": 87, "magnetic_order": "none"}, "notes_on_the_results": {"notes": ["The plasma frequency is 1.91 eV at 6° from [01−1], 1.48 at 5° from the normal to the bc plane and 1.30 at 5° from [011], with a root mean square of 1.59. On their own k-mesh, these sums have 0.22 states per eV and atom at the Fermi level.", "The resistivity times λ is 51.7 × 10⁻¹⁶ Ω m² at 10° from [01−1], 67.7 at 10° from the normal to the bc plane and 85.4 at 3° from [011], with a harmonic mean of 65.5."]}, "run_times": {"this_property": ["r²SCAN single point with band energies, 8 runs (32 atoms, 72 k-points): from 3.1 min (bands at 71 k-points) to 8.6 min (bands at 320 k-points) on 16 vCPUs (Intel Xeon), summing to 44 min.", "BoltzTraP2, band interpolation and Boltzmann transport, 4 runs (32 atoms): from 3 s (7 bands, 71 irreducible k-points) to 10 s (8 bands, 1,332 irreducible k-points) on 4 vCPUs (AMD EPYC), summing to 19 s.", "Together these used 12 vCPU-hours."]}}